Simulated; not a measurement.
{"material": "amorphous SiO₂/largely crystalline HfO₂ with an oxide layer of Nd, at 3.6×10¹⁴ cations/cm²", "family": "thinner and thicker dipole layers between amorphous silica and largely crystalline hafnia", "design": {"dopant": "Nd", "codopant": null, "share": 50, "cations": 4}, "added_cations_1e14_per_cm2": {"Nd": 3.63}, "method": "Learned potentials made this structure. NEP89 quenched the two films, and PET-MAD relaxed them, and then, with every mass set to 25 u, melted the middle of the stack at 5000 K, held it at 3200 K for 4.5 ps, cooled it to 1400 K in 9 ps and then to 100 K, and relaxed it. r²SCAN in our DFT code at 500 eV (PAW, Γ point, dipole correction) then relaxed it for up to 12 steps, towards 0.12 eV/Å. Atoms tagged 0 stayed where the potentials put them, and those tagged 2 moved as one body. The undoped stacks' and crystalline oxides' values were calculated beforehand in our DFT code, with the same PAW files. A threshold shift is the vacuum step of a blank, which is the same stack with a layer of HfO₂, less this stack's. The learned potential is poor for open 4f shells, so it melted La in place of Nd, and only the DFT relaxation tells the two apart. There Nd is trivalent, with its 4f electrons held in the core, so their levels are left out of the gap. The blank's layer has as many cations as this one. What HSE06 adds to the blank is taken from a blank with eight. No cell was tested for whether bonds still join the silica to the hafnia.", "check_against_measurements": "At this dose the method failed its check. With La, Al and Y, mean shifts from the blank were 0.165 V off, where predicting no shift gives 0.166, though the three came out in the measured order. From the stack with no layer, which wasn't the check's zero, they were 0.05 V off. The measured values were interpolated or scaled from other doses, and the other elements and quantities are unchecked at this one. No measured shift was compared for Nd.", "limits": "There is no silicon channel, gate metal or fixed charge, and the layer was put at the interface by hand. The potentials have no explicit long-range electrostatics. PET-MAD's energies favour large dipoles more than r²SCAN's do, so it probably exaggerates differences between layers. The slab's free faces can set its gap. The melt's height is fixed by an assumed volume for each oxide, which the added thickness mostly repeats.", "note": "This is one small glass. Its step scatters from glass to glass by 0.6 to 1.2 V, depending on the layer, so only the mean of many is a prediction. A state's shares are as our DFT code divides it among the atoms, and another division would give other shares.", "caution": "Some of these results are doubtful; see the notes after them.", "zero_of_the_shifts": "The blank only adds HfO₂ to HfO₂, which should shift nothing, yet its vacuum step lies 0.21 ± 0.05 V from that of the stack with no layer, for an unknown cause. So the zero of these shifts is unsure by about that much, and those from the blank were mostly more negative than the measured ones.", "threshold_shift_of_all_cells_V": {"mean": -0.3, "standard_error": 0.073, "cells": 127, "mean_from_the_stack_with_no_layer": -0.086}, "r2SCAN": {"vacuum_step_hafnia_less_silica_eV": -1.397, "slab_gap_eV": 4.083, "highest_filled_state_shares": {"O": 0.95, "Si": 0.0, "Hf": 0.05, "Nd": 0.0}, "lowest_empty_state_shares": {"O": 0.4, "Si": 0.0, "Hf": 0.6, "Nd": 0.0}, "threshold_shift_V": -0.594, "largest_force_left_eV_per_angstrom": 0.21, "dopants": {"Nd": {"effective_coordination_number": 4.98, "oxygen_bond_angstrom": 2.368, "share_of_its_oxygens_on_Si": 0.61, "share_of_its_oxygens_on_Hf": 0.5}}, "Si_O_Si_bridges": 45, "oxygens_on_one_Si": 7, "O_O_bonds": 0}, "structure_from_the_learned_potentials": {"cell_angstrom": [10.5, 10.5, 28.0], "elements": "O O O Si O O O Si Si Si O O O O Si O O O O O O O O O O Si Si O O O Si Si O Si O O Si O O O Si Si Si O Si O O Si O O O O O O O O Si O Si O O Si Si O Si O Si Si O Si O O O Hf O O Hf O O Hf O O O Hf O O Hf Hf Hf O O Hf Hf O O O Hf Hf O O O O O O O Hf O Hf Hf Hf O O O O O O O Hf O O Hf O O Hf O Hf O O O Hf Hf O Hf O O O O O O O O Hf Hf O O O Nd O Nd O Nd O O Nd", "tags": "1001110110101101100000101001101011100010000010100111001000101100001101112212211111121222211122112122221221111212122211112211211111112121122221211111111111", "positions_angstrom": [[8.957, 1.309, 10.338], [8.244, 7.063, 5.08], [1.873, 1.411, 6.9], [1.366, 4.026, 14.065], [1.92, 5.554, 14.209], [2.867, 6.201, 9.788], [1.326, 9.439, 7.169], [7.501, 6.29, 10.971], [9.755, 2.522, 9.581], [7.905, 9.722, 8.376], [4.664, 9.655, 14.923], [9.821, 8.393, 6.359], [8.892, 6.437, 11.722], [1.399, 5.36, 11.581], [4.308, 3.884, 6.289], [1.989, 3.176, 12.743], [5.307, 3.68, 10.211], [9.495, 9.501, 8.706], [7.973, 9.884, 5.165], [5.726, 4.216, 5.566], [7.394, 2.097, 5.433], [3.8, 10.243, 7.394], [7.599, 10.04, 11.911], [7.485, 3.846, 7.482], [7.556, 5.956, 9.359], [7.238, 3.66, 5.869], [0.405, 1.994, 6.649], [0.455, 2.832, 10.626], [6.707, 5.088, 11.806], [1.698, 5.361, 7.636], [3.274, 9.281, 11.165], [2.68, 9.256, 8.017], [2.787, 3.676, 10.186], [0.982, 9.765, 13.105], [10.212, 0.009, 12.408], [7.784, 0.582, 7.495], [1.443, 4.853, 6.105], [3.001, 4.612, 5.594], [5.243, 3.194, 12.847], [8.394, 4.509, 5.091], [8.338, 4.94, 8.34], [3.43, 1.327, 7.289], [1.965, 6.646, 8.575], [0.536, 7.417, 8.632], [6.475, 9.261, 11.028], [4.382, 4.26, 7.893], [9.109, 3.996, 9.415], [0.031, 8.687, 7.761], [7.431, 8.528, 7.337], [2.651, 9.507, 9.675], [3.056, 7.741, 11.797], [8.374, 1.884, 12.862], [0.649, 3.451, 6.012], [0.347, 5.81, 5.302], [6.811, 9.739, 9.526], [4.195, 2.248, 6.202], [9.213, 5.822, 5.617], [9.158, 5.789, 7.244], [5.271, 4.295, 11.714], [9.852, 1.128, 5.769], [9.761, 0.19, 16.505], [1.605, 3.721, 11.267], [8.248, 0.815, 5.941], [3.086, 7.684, 7.956], [8.273, 8.459, 5.922], [10.147, 2.132, 8.044], [2.826, 6.178, 11.368], [4.065, 3.409, 9.238], [3.798, 1.894, 8.761], [8.796, 0.706, 11.897], [1.492, 10.097, 14.631], [4.875, 9.617, 11.311], [9.221, 1.048, 20.644], [5.297, 9.885, 21.344], [7.092, 5.757, 14.895], [4.023, 2.742, 22.542], [5.496, 6.205, 21.032], [1.905, 6.912, 19.016], [9.601, 7.891, 20.292], [3.992, 4.251, 18.484], [2.365, 4.773, 17.392], [10.366, 4.486, 16.833], [10.252, 4.177, 13.896], [2.916, 7.768, 22.288], [7.231, 7.019, 20.002], [1.129, 4.418, 20.849], [5.39, 2.672, 21.002], [7.85, 1.005, 22.18], [0.459, 6.414, 20.832], [6.594, 7.652, 11.145], [7.904, 2.75, 17.45], [8.773, 0.846, 17.975], [2.676, 4.421, 22.151], [3.477, 9.723, 22.737], [8.996, 3.822, 20.357], [4.529, 7.378, 16.574], [0.058, 2.616, 21.109], [3.005, 0.512, 18.519], [6.096, 8.154, 21.834], [6.945, 5.993, 22.529], [3.883, 4.325, 20.506], [6.411, 4.391, 20.625], [5.231, 2.675, 18.91], [8.81, 9.526, 22.142], [1.222, 8.363, 21.379], [0.857, 6.236, 17.394], [6.902, 0.376, 17.219], [5.37, 9.529, 16.797], [9.012, 4.197, 18.356], [8.072, 7.627, 21.703], [5.824, 2.151, 15.106], [9.219, 2.675, 22.661], [1.921, 3.012, 15.22], [1.546, 2.751, 22.714], [1.647, 6.177, 22.593], [1.2, 0.759, 21.173], [2.984, 9.256, 17.273], [8.46, 7.657, 18.46], [7.804, 5.688, 17.729], [4.371, 0.942, 16.986], [10.308, 9.855, 20.58], [3.95, 7.795, 20.63], [6.903, 8.105, 17.168], [5.986, 2.239, 17.063], [6.234, 0.062, 22.92], [6.235, 6.119, 16.582], [4.735, 9.526, 18.932], [2.636, 2.568, 18.665], [5.293, 4.286, 16.862], [3.67, 7.737, 18.564], [1.3, 2.92, 17.18], [10.045, 5.887, 18.982], [7.983, 4.319, 22.027], [1.795, 0.983, 16.882], [6.514, 0.944, 20.615], [4.865, 6.108, 18.859], [8.701, 9.669, 19.013], [6.744, 2.758, 22.51], [9.375, 6.051, 22.039], [3.9, 0.946, 20.666], [4.102, 6.033, 22.551], [0.91, 9.554, 16.695], [2.776, 1.142, 22.312], [10.276, 2.415, 18.54], [4.1, 5.419, 11.983], [0.795, 8.17, 13.129], [9.944, 6.433, 13.656], [10.045, 7.916, 17.246], [3.151, 7.698, 14.553], [2.414, 10.157, 12.254], [3.743, 1.31, 14.51], [1.095, 10.006, 18.854], [1.516, 7.557, 15.997], [7.348, 3.507, 13.936]]}, "structure_after_r2SCAN": {"cell_angstrom": [10.5, 10.5, 28.0], "elements": "O O O Si O O O Si Si Si O O O O Si O O O O O O O O O O Si Si O O O Si Si O Si O O Si O O O Si Si Si O Si O O Si O O O O O O O O Si O Si O O Si Si O Si O Si Si O Si O O O Hf O O Hf O O Hf O O O Hf O O Hf Hf Hf O O Hf Hf O O O Hf Hf O O O O O O O Hf O Hf Hf Hf O O O O O O O Hf O O Hf O O Hf O Hf O O O Hf Hf O Hf O O O O O O O O Hf Hf O O O Nd O Nd O Nd O O Nd", "tags": "1001110110101101100000101001101011100010000010100111001000101100001101112212211111121222211122112122221221111212122211112211211111112121122221211111111111", "positions_angstrom": [[8.822, 1.416, 10.271], [8.244, 7.063, 5.08], [1.873, 1.411, 6.9], [1.799, 4.386, 13.818], [2.405, 5.938, 13.471], [2.61, 6.462, 9.994], [1.326, 9.439, 7.169], [7.497, 6.34, 10.959], [9.748, 2.545, 9.559], [7.905, 9.722, 8.376], [4.642, 10.081, 14.746], [9.821, 8.393, 6.359], [8.85, 6.385, 11.781], [1.217, 5.296, 11.492], [4.308, 3.884, 6.289], [2.181, 3.274, 12.604], [5.304, 3.56, 10.172], [9.495, 9.501, 8.706], [7.973, 9.884, 5.165], [5.726, 4.216, 5.566], [7.394, 2.097, 5.433], [3.8, 10.243, 7.394], [7.54, 10.21, 11.931], [7.485, 3.846, 7.482], [7.561, 5.977, 9.356], [7.238, 3.66, 5.869], [0.405, 1.994, 6.649], [0.47, 2.737, 10.616], [6.665, 5.114, 11.726], [1.698, 5.361, 7.636], [3.302, 9.323, 11.152], [2.68, 9.256, 8.017], [2.708, 3.778, 9.994], [0.922, 9.971, 12.865], [10.166, 0.272, 12.27], [7.784, 0.582, 7.495], [1.443, 4.853, 6.105], [3.001, 4.612, 5.594], [5.189, 3.288, 12.773], [8.394, 4.509, 5.091], [8.338, 4.94, 8.34], [3.43, 1.327, 7.289], [1.965, 6.646, 8.575], [0.536, 7.417, 8.632], [6.482, 9.341, 11.041], [4.382, 4.26, 7.893], [9.168, 4.045, 9.404], [0.031, 8.687, 7.761], [7.431, 8.528, 7.337], [2.665, 9.52, 9.67], [3.168, 7.861, 11.937], [8.344, 2.123, 12.788], [0.649, 3.451, 6.012], [0.347, 5.81, 5.302], [6.83, 9.762, 9.532], [4.195, 2.248, 6.202], [9.213, 5.822, 5.617], [9.158, 5.789, 7.244], [5.228, 4.34, 11.578], [9.852, 1.128, 5.769], [9.59, 0.69, 16.335], [1.587, 3.745, 11.133], [8.248, 0.815, 5.941], [3.086, 7.684, 7.956], [8.273, 8.459, 5.922], [10.147, 2.132, 8.044], [2.686, 6.249, 11.634], [4.044, 3.404, 9.204], [3.798, 1.894, 8.761], [8.703, 0.904, 11.848], [1.321, 10.243, 14.437], [4.891, 9.706, 11.285], [9.132, 1.517, 20.475], [5.209, 10.354, 21.176], [7.104, 5.983, 14.796], [3.935, 3.211, 22.373], [5.408, 6.674, 20.863], [1.808, 7.35, 18.868], [9.514, 8.359, 20.138], [3.882, 4.709, 18.313], [2.264, 5.256, 17.227], [10.269, 4.937, 16.675], [10.718, 4.533, 14.036], [2.828, 8.237, 22.12], [7.13, 7.5, 19.829], [1.04, 4.887, 20.68], [5.302, 3.141, 20.833], [7.762, 1.474, 22.011], [0.37, 6.883, 20.663], [6.659, 7.734, 11.181], [7.772, 3.17, 17.457], [8.71, 1.309, 17.896], [2.588, 4.89, 21.982], [3.389, 10.192, 22.568], [8.916, 4.283, 20.202], [4.451, 7.819, 16.378], [-0.03, 3.085, 20.94], [2.826, 0.948, 18.209], [6.007, 8.623, 21.665], [6.857, 6.462, 22.36], [3.794, 4.794, 20.337], [6.322, 4.86, 20.456], [5.072, 3.109, 18.77], [8.722, 9.995, 21.973], [1.134, 8.832, 21.21], [0.746, 6.67, 17.236], [6.821, 0.807, 17.139], [5.384, 9.953, 16.603], [8.941, 4.633, 18.205], [7.983, 8.096, 21.534], [5.942, 2.561, 15.024], [9.131, 3.144, 22.492], [2.452, 3.595, 15.088], [1.457, 3.22, 22.545], [1.558, 6.646, 22.424], [1.112, 1.228, 21.004], [2.64, 9.528, 17.007], [8.379, 8.085, 18.312], [7.71, 6.118, 17.585], [4.271, 1.346, 16.734], [10.219, 10.324, 20.411], [3.862, 8.264, 20.461], [6.866, 8.514, 16.944], [5.89, 2.65, 16.981], [6.146, 0.531, 22.751], [6.177, 6.502, 16.399], [4.533, 9.97, 18.611], [2.523, 2.993, 18.379], [5.194, 4.708, 16.729], [3.561, 8.16, 18.363], [1.246, 3.395, 16.884], [9.912, 6.36, 18.824], [7.894, 4.788, 21.858], [1.644, 1.432, 16.573], [6.425, 1.413, 20.446], [4.77, 6.559, 18.681], [8.569, 10.11, 18.881], [6.656, 3.227, 22.341], [9.287, 6.52, 21.87], [3.812, 1.415, 20.497], [4.013, 6.502, 22.382], [0.68, 9.993, 16.433], [2.687, 1.61, 22.144], [10.239, 2.902, 18.348], [4.1, 5.442, 11.685], [0.733, 8.388, 12.755], [10.104, 6.645, 13.553], [10.02, 8.42, 17.17], [3.033, 8.312, 14.473], [2.426, 10.312, 12.158], [3.938, 1.796, 14.251], [0.911, 10.574, 18.648], [1.152, 7.627, 15.526], [7.295, 3.815, 13.757]]}, "notes_on_the_results": {"known_limit": "Where our DFT code holds a lanthanide's 4f shell in the core, it uses pslibrary's PAW files with an added f projector. That projector was set by agreement with VASP, so a repeat in VASP isn't wholly independent. "}, "run_times": ["melt and quench of 2 cells with the learned potential PET-MAD, 64 runs (154 atoms): 2,499 to 5,071 s each on 4 vCPUs (AMD EPYC, Intel Xeon).", "r²SCAN relaxation in our DFT code, 127 runs (154 atoms): 107 to 627 s each on 16 vCPUs (AMD EPYC, Intel Xeon).", "HSE06 single point in our DFT code, 4 runs (154 atoms): 523 to 857 s each on 16 vCPUs (AMD EPYC, Intel Xeon)."]}